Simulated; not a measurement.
{"formula": "AgIrO4", "space_group": "P-1", "property": "magnetic ground state among collinear orders", "method": {"name": "r²SCAN", "program": "The DFT code, and the DFT code for spin–orbit coupling, in r²SCAN's locally collinear form", "known_error": "On oxides and halides that come out as metals without a U in our tests, it told rightly whether a magnet has a net moment or is an antiferromagnet in 25 of 44, and gave moments to 32 of 38 that have no magnetic order. Its competing phases and elements may have used any of our builds. Put on one zero, their energies agreed within 0.13 meV per atom in nine of ten, but about one magnetic run in fifty ended in another state."}, "notes": ["The moments are spins alone, and a site's is that within a sphere whose radius is about 0.4 of its atom's shortest bond. That holds only a third to three quarters of a 4d or 5d ion's spin.", "A label such as O1 counts that element's sites, in the structure's order.", "The values with spin–orbit coupling rest on a further run, with no atom moved and the spins started along c. All the others leave it out.", "Without a U, r²SCAN can turn an insulating oxide or halide with moments into a metal.", "The magnetic orders were compared without spin–orbit coupling, which is strong on Ir, and can change which is lowest.", "r²SCAN can give a metal moments that are too large, or that the real one lacks, and can choose the wrong order."], "caution": "Some of these results are doubtful; see the notes after them.", "values": {"magnetic_order": "antiferromagnetic", "kind_of_order_is_decided_in_this_method": true, "net_moment_μB_per_formula_unit": 0.0, "site_moments_μB": {"Ag": [0.04, -0.04], "Ir": [0.53, -0.53], "O1": [0.17, -0.17], "O3": [0.3, -0.3], "O4": [0.06, -0.06]}, "with_spin_orbit": {"sizes_of_spin_moments_μB": {"Ir": 0.43, "O": {"from": 0.02, "to": 0.26}}}, "without_it_on_the_same_k_points": {"sizes_of_spin_moments_μB": {"Ir": 0.55, "O": {"from": 0.03, "to": 0.3}}}, "list_of_orders": [{"order": "spins opposed in all of the Ir–Ir pairs at 3.11 Å, none at 4.88 Å, none at 4.90 Å and all at 5.59 Å", "energy_meV_per_magnetic_atom": -30}, {"order": "the ground state's order (spins opposed in all of the Ir–Ir pairs at 3.11 Å, all at 4.88 Å, none at 4.90 Å and all at 5.59 Å)", "energy_meV_per_magnetic_atom": -28}, {"order": "spins opposed in half of the Ir–Ir pairs at 3.11 Å, none at 4.88 Å, none at 4.90 Å and none at 5.59 Å", "energy_meV_per_magnetic_atom": -23}, {"order": "spins opposed in half of the Ir–Ir pairs at 3.11 Å, none at 4.88 Å, none at 4.90 Å and all at 5.59 Å", "energy_meV_per_magnetic_atom": -16.6}, {"order": "parallel spins", "energy_meV_per_magnetic_atom": 0}]}, "structure": {"cell": {"a": 4.844, "b": 5.123, "c": 5.963, "alpha": 89.59, "beta": 85.13, "gamma": 84.98}, "sites": [["Ag", "2i", 0.0193, 0.2375, 0.1753], ["Ir", "2i", 0.4897, 0.2516, 0.6495], ["O", "2i", 0.2288, 0.4046, 0.8651], ["O", "2i", 0.2805, 0.955, 0.5979], ["O", "2i", 0.2864, 0.8916, 0.1432], ["O", "2i", 0.2991, 0.452, 0.4099]], "relaxed_in": "r²SCAN", "starting_structure": "a calculated one from the Open Quantum Materials Database"}, "ground_state": {"method": "r²SCAN", "program": "The DFT code, and the DFT code for spin–orbit coupling, in r²SCAN's locally collinear form", "energy_above_hull_meV_per_atom": 58}, "notes_on_the_results": {"notes": ["By their coarse meshes of k-points, the list's energies can be several meV off.", "Spins are opposed in all of the Ir–Ir pairs at 3.10 Å and in all at 3.13 Å. The spins form alternating (010) layers, 2.6 Å apart.", "This is the lowest state found from 13 collinear starts. The list's distances and energies, per Ir, are from rougher runs with fewer k-points, on the structure relaxed from parallel spins. With the two compared states relaxed and with the full k-points, this state lies 42 meV per Ir below parallel spins. The order that is lowest in the list ends 1.1 meV per Ir above this one. The list leaves out further states, from −15.6 up.", "The run with the coupling was started afresh, and also from larger moments. The starts ended within 0.1 meV per atom of each other, and the first is given. The spins' common axis was held where it started, and another may be lower in energy.", "With spin–orbit coupling, Ir's spin density can point many ways within each atom, and r²SCAN has no unique form for that. The run with it takes the locally collinear form, which follows the spin's direction at each point. The gap and Ir's spin can depend strongly on that choice, and on the code. The projected form, which is the DFT code's default and takes only the spin along one axis, tends to give narrower gaps, and the multicollinear form wider ones. None is known to be the most accurate.", "The integral of the spin density's size, whatever its direction, is 1.33 μB per formula unit with the coupling and 1.64 without it."]}}